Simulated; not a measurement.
{"reaction": "Pd(hfac)2 + NH3 → Pd(NH2)(hfac) + Hhfac", "what": "Exchange of hfac in bis(hexafluoroacetylacetonato)palladium with NH3, in the gas", "ligands": {"hfac": "hexafluoroacetylacetonato", "NH2": "amido"}, "about": "Each species is calculated as one uncharged molecule in vacuum, in its lowest form found, whatever its form in a real solid, liquid or vapour. Molecules are chosen to fill series, and some have never been made.", "series": ["Exchange of hfac in Pd(hfac)2 with a co-reactant, in the gas"], "method": {"program": "The DFT code, in Gaussian basis sets, with all electrons and scalar relativity (X2C).", "structures": "Shapes, conformers and spins were searched with the learned potential OrbMol-v2. The lowest few of each spin were then relaxed in PBE0-D3(BJ), which also gave the harmonic vibrations. That used x2c-TZVPPall on C and H, and the energies' basis on other atoms.", "energies": "Single points on those structures, each with a search for lower electronic states, in x2c-TZVPPall (quadruple zeta from K on) with added diffuse functions, and with no counterpoise correction. Open shells are unrestricted, and so is a singlet where that lowers it. Each species has the spin that is lowest in ωB97M-V, which is the main method. ωB97M(2) is a double hybrid. Its second-order term can fail badly for a partly filled d shell, above all in the first row.", "thermal_terms": "An ideal gas at 1 bar, of rigid rotors with PBE0-D3(BJ)'s unscaled harmonic vibrations. The entropy of modes under about 100 cm⁻¹ is damped by Grimme's formula. Only one conformer counts, so entropies and free energies of floppy molecules are rough. All the methods share these terms, and the spin–orbit shift.", "charges_and_bond_orders": "Intrinsic charges and spin populations come from the DFT code's own form of intrinsic atomic orbitals, and bond orders are Wiberg–Mayer indices in similar orbitals.", "spin_orbit_coupling": "Its shift is that of self-consistent two-component PBE0, in a triple-zeta basis with spin–orbit core potentials on heavy atoms. A light degenerate radical has its first-order lowering instead, and a free F, Cl or Br atom has its hydride's shift plus that lowering (an atom's from the DFT code's built-in PBE atom)."}, "check_against_measurements": "This reaction counts as unchecked, as the check had too few cases like it. On 30 measured exchange enthalpies (nearly all the mean, per ligand, of replacing all of a centre's halides, methyls or hydrides with HF or water), ωB97M-V is off by a mean of 5 kJ/mol (11%), and passes the marks that were set beforehand.", "check_of_the_search": "Of 139 random reactions that were searched again, with 2.5 times the effort and other random starts, 0 of 263 species and 2 of 32 saddles came out over 4 kJ/mol lower. The largest fall in a barrier was 41 kJ/mol (13%). The reaction enthalpies moved by a mean of 0.1 kJ/mol (0.04%). That leaves out 1 whose repeat hadn't ended.", "products_less_reactants": {"enthalpy_at_298_K_kJ_per_mol": {"ωB97M-V": 165.0, "PBE0-D3(BJ)": 163.2, "r²SCAN-D4": 176.8, "ωB97M(2)": 176.1}, "agreement": "The 4 values agree on its sign. They span 14 kJ/mol, or 8% of ωB97M-V's.", "its_parts_kJ_per_mol": {"ωB97M-V electronic energy": 167.5, "spin–orbit shift": -0.4, "PBE0-D3(BJ) zero-point energy": 1.8, "heating to 298 K": -3.9}, "PBE0-D3(BJ)_entropy_at_298_K_J_per_mol_K": 75, "ωB97M-V_Gibbs_energy_at_1_bar_kJ_per_mol": {"298 K": 143, "500 K": 126, "700 K": 108}, "D3(BJ)_dispersion's_part_of_PBE0's_value_kJ_per_mol": 7.3}, "barrier": {"path": "One step, in the reactant's spin, in which one molecule of the co-reactant binds to the centre, and passes a hydrogen to the leaving ligand's donor atom. No other mechanism was searched, and one may be faster. Any complex of the two reactants isn't calculated here. Where a Lewis acid meets a base such as NH3 or H2O, the barrier from their complex can be higher by 100 kJ/mol or more.", "no_result": "In 32 tries the learned potential OrbMol-v2 found no saddle point that joins these reactants and products. That doesn't show that there is none."}, "species": [{"species": "Pd(hfac)2", "name": "bis(hexafluoroacetylacetonato)palladium", "formula": "C10H2F12O4Pd", "spin": "singlet", "spins_tried": ["singlet", "triplet"], "starts_relaxed": {"by the learned potential": 38, "by DFT, until clearly higher": 6}, "in_PBE0-D3(BJ)": {"bonds_to_the_centre": [{"ligand": "hfac", "count": 2, "binds": "by 2 of its 2 possible donor atoms", "distances_Å": {"Pd–O": [1.975, 1.976]}, "sum_of_those_bonds'_orders": 0.8, "ligand's_intrinsic_charge_e": -0.46}], "angles_degrees": {"O–Pd–O": [86, 94, 180]}, "centre's_charge_e": {"intrinsic": 0.92, "Bader": 1.04}, "dipole_moment_D": 0.0, "highest_filled_level_eV": -7.88, "orbital_gap_eV": 4.67, "zero_point_energy_kJ_per_mol": 358.6, "entropy_at_298_K_J_per_mol_K": 698, "strongest_harmonic_infrared_bands_[cm⁻¹,km/mol]": [[1213, 982], [1242, 995], [1280, 921], [1527, 438], [1679, 716]], "atoms_Å": "Pd 0.000 0.000 0.000; F -2.475 3.151 2.306; C -3.190 2.307 1.568; F -4.187 2.990 1.007; F -3.720 1.388 2.371; C -2.288 1.631 0.522; O -1.348 0.990 1.051; C -2.588 1.789 -0.826; C -1.826 1.212 -1.834; C -2.236 1.443 -3.298; F -1.248 2.041 -3.957; F -2.490 0.278 -3.887; F -3.324 2.205 -3.402; O -0.801 0.495 -1.737; H -3.445 2.381 -1.099; F 3.728 -1.382 -2.365; C 3.193 -2.303 -1.568; F 4.186 -2.992 -1.007; F 2.479 -3.142 -2.314; C 2.289 -1.630 -0.523; O 1.349 -0.989 -1.051; C 2.588 -1.789 0.825; C 1.826 -1.213 1.834; C 2.235 -1.446 3.298; F 3.328 -2.201 3.401; F 1.249 -2.054 3.953; F 2.481 -0.281 3.891; O 0.801 -0.496 1.737; H 3.445 -2.381 1.098"}}, {"species": "NH3", "name": "ammonia", "formula": "H3N", "smiles": "N", "spin": "singlet"}, {"species": "Pd(NH2)(hfac)", "name": "amido(hexafluoroacetylacetonato)palladium", "formula": "C5H3F6NO2Pd", "spin": "singlet", "spins_tried": ["singlet", "triplet"], "electronic_energies_of_other_low_spins_over_this_one_kJ_per_mol": {"triplet": {"ωB97M-V": 33.7, "PBE0-D3(BJ)": 27.2, "r²SCAN-D4": 27.9, "ωB97M(2)": 45.5}}, "starts_relaxed": {"by the learned potential": 66, "by DFT, until clearly higher": 6}, "in_PBE0-D3(BJ)": {"bonds_to_the_centre": [{"ligand": "NH2", "count": 1, "distances_Å": {"Pd–N": 1.897}, "bond_order": 0.94, "relaxed_force_constant_N_per_m": 324, "ligand's_intrinsic_charge_e": -0.27}, {"ligand": "hfac", "count": 1, "binds": "by 2 of its 2 possible donor atoms", "distances_Å": {"Pd–O": [1.992, 2.04]}, "sum_of_those_bonds'_orders": 0.71, "ligand's_intrinsic_charge_e": -0.53}], "angles_degrees": {"N–Pd–O": [101, 167], "O–Pd–O": [93]}, "centre's_charge_e": {"intrinsic": 0.8, "Bader": 0.85}, "dipole_moment_D": 1.17, "highest_filled_level_eV": -7.32, "orbital_gap_eV": 3.98, "zero_point_energy_kJ_per_mol": 246.0, "entropy_at_298_K_J_per_mol_K": 519, "strongest_harmonic_infrared_bands_[cm⁻¹,km/mol]": [[1204, 502], [1241, 458], [1279, 437], [1535, 247], [1690, 305]], "atoms_Å": "Pd 0.000 0.000 0.000; N -0.714 1.734 -0.283; H -0.034 2.459 -0.494; H -1.270 2.108 0.482; F 0.354 -4.653 0.545; C 1.515 -4.004 0.477; F 2.350 -4.561 1.354; F 2.021 -4.182 -0.742; C 1.295 -2.504 0.739; O 0.504 -1.976 -0.068; C 1.972 -1.909 1.806; C 1.848 -0.567 2.128; C 2.644 -0.023 3.327; F 3.459 0.952 2.928; F 3.384 -0.961 3.917; F 1.811 0.477 4.238; O 1.161 0.336 1.584; H 2.622 -2.521 2.408"}}, {"species": "Hhfac", "name": "hexafluoroacetylacetone (enol)", "formula": "C5H2F6O2", "smiles": "O=C(/C=C(\\O)C(F)(F)F)C(F)(F)F", "spin": "singlet"}], "run_times": ["search over shapes, conformers and spins, with the learned potential OrbMol-v2, 4 runs (4 to 29 atoms): 11 to 246 s each on 4 vCPUs (AMD EPYC, Intel Xeon).", "PBE0-D3(BJ) relaxations and vibrations, in the DFT code (29 atoms): 1,895 s on 16 vCPUs (AMD EPYC).", "single points in four functionals, with PBE0's charges and bond orders, in the DFT code (29 atoms): 736 s on 16 vCPUs (AMD EPYC).", "PBE0-D3(BJ) relaxations and vibrations, in the DFT code (4 atoms): 7 s on 4 vCPUs (AMD EPYC).", "single points in four functionals, with PBE0's charges and bond orders, in the DFT code (4 atoms): 15 s on 4 vCPUs (AMD EPYC).", "PBE0-D3(BJ) relaxations and vibrations, in the DFT code, 2 runs (15 to 18 atoms): 81 to 3,736 s each on 8 vCPUs (AMD EPYC).", "single points in four functionals, with PBE0's charges and bond orders, in the DFT code, 3 runs (15 to 18 atoms): 58 to 1,033 s each on 8 vCPUs (AMD EPYC).", "PBE0 single points without and with spin–orbit coupling, in the DFT code (29 atoms): 55 s on 16 vCPUs (AMD EPYC).", "PBE0 single points without and with spin–orbit coupling, in the DFT code (4 atoms): 3 s on 4 vCPUs (AMD EPYC).", "PBE0 single points without and with spin–orbit coupling, in the DFT code, 2 runs (15 to 18 atoms): 8 to 96 s each on 8 vCPUs (AMD EPYC).", "search for the saddle point, with the learned potential OrbMol-v2 (33 atoms): 1,397 s on 4 vCPUs (AMD EPYC)."]}